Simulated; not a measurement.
{"formula": "BaSr3Ti4O12", "space_group": "I4mm", "property": "surface energy and band edges", "of": {"face": "(0 0 1)", "terminations": ["BaSr3O4, with 4 Ti at 1.91 Å beneath it as cut", "8 O, with 4 Ti at 0.11 Å beneath it as cut"]}, "method": {"name": "r²SCAN on a slab", "program": "dft"}, "notes": ["Those differ slightly, which adds to the error of any difference between the runs, and can by itself fail a check.", "The cut breaks 19.5 Sr–O (2.71 to 2.72 Å), 6.5 Ba–O (2.77 Å) and 6.5 Ti–O (2.10 Å) bonds per nm², for the two new faces together.", "The slab's two sides differ, so its energy and stress are their means, and any pair of numbers is in the order of the terminations.", "The slab is bare and stoichiometric. A learned potential (PET-OMat) chose its cut.", "The remaining notes are on the crystal's structure and ground state.", "The gap in r²SCAN is typically 20 to 30% too narrow, by our tests."], "caution": "Some of these results are doubtful; see the notes after them.", "structure": {"cell": {"a": 7.844, "c": 7.927}, "sites": [["Ba", "2a", 0, 0, 0.0004], ["Sr", "2a", 0, 0, 0.4955], ["Sr", "4b", 0, 0.5, 0.4962], ["Ti", "8c", 0.2497, 0.2497, 0.744], ["O", "8c", 0.2472, 0.2472, 0.5089], ["O", "8d", 0.2512, 0, 0.2589], ["O", "8d", 0.2527, 0, 0.7565]], "relaxed_in": "r²SCAN", "starting_structure": "an ordered model of a disordered alloy, made by putting other elements into a structure from the Materials Project or the Crystallography Open Database and relaxing it with the learned potential PET-OMat", "slab": {"atoms": 100, "thickness_A": 19.8, "surface_cell": {"a": 7.84, "b": 7.84, "gamma": 90.0}}}, "values": {"mean_surface_energy_J_per_m2": null, "ionisation_energy_eV": null, "electron_affinity_eV": null}, "ground_state": {"method": "r²SCAN", "program": "dft", "energy_above_hull_meV_per_atom": 5, "magnetic_order": "none"}, "notes_on_the_results": {"notes": ["As cut, the slab has an electric field inside, from a polar cut or from charge that passes between its sides, and it wasn't relaxed. Another termination of this face needn't have one. Such a field tilts a slab's levels, and makes its energy depend on its thickness. So its figures are unreliable, and none is given as a value."], "on_the_method": {"known_error": "None applies, since it gives no value."}}, "run_times": {"this_property": ["The learned potential PET-OMat, first guess at the structure, which DFT may not use (20 atoms): 9 s on 4 vCPUs (Intel Xeon).", "The learned potential PET-OMat, screening and relaxations of candidate slabs, 5 runs (at most 128 atoms): from 66 s (1 face) to 5.2 min (13 faces) on 16 vCPUs, summing to 11 min.", "r²SCAN single point, 16 runs: from 22 s (60 atoms, 9 k-points, cell with vacuum) to 2.6 min (60 atoms, 64 k-points, cell with vacuum) on 16 vCPUs (AMD EPYC), summing to 14 min.", "r²SCAN single point, 7 runs: from 12 s (20 atoms, 45 k-points) to 46 s (60 atoms, 4 k-points, cell with vacuum) on 4 vCPUs (AMD EPYC), summing to 3.1 min.", "r²SCAN relaxation in a fixed cell, 6 runs (9 k-points, cell with vacuum): from 40 s (60 atoms, 7 steps) to 1.8 min (100 atoms, 8 steps) on 16 vCPUs (AMD EPYC), summing to 6.5 min.", "r²SCAN single point with band energies, 3 runs (9 k-points, cell with vacuum): from 62 s (60 atoms, bands at 20 k-points) to 2.3 min (100 atoms, bands at 16 k-points) on 16 vCPUs (AMD EPYC), summing to 5.1 min.", "r²SCAN single point with band energies, 2 runs (20 atoms, bands at 1 k-point): 12 s (3×3×3 k-mesh) and 13 s (32 k-points) on 4 vCPUs (AMD EPYC).", "HSE06 single point (20 atoms, 32 k-points): 15 s on 16 vCPUs (AMD EPYC).", "HSE06 single point, 3 runs (4 k-points, cell with vacuum): from 7.0 min (40 atoms) to 16 min (60 atoms) on 16 vCPUs (AMD EPYC), summing to 36 min.", "r²SCAN single point, 2 runs (100 atoms, cell with vacuum): 2.5 min (9 k-points) and 5.3 min (49 k-points) on 16 vCPUs (AMD EPYC).", "Together these used 22 vCPU-hours.", "These runs were for 7 cuts of its faces together."]}}